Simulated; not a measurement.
{"subject": "A step of wet etching: the Ge–Sn bond of GeH₂(OH)–SnH₃, attacked in water by OH⁻, with 3 further water molecules", "context": "The cluster is a free molecule that stands for one site of GeSn, with no lattice to hold it. The etchant is met in TMAH, KOH and ammonia baths. Clusters and etchants are crossed systematically, so this needn't be a workable etch, and one step's rate isn't a film's etch rate.", "cluster_smiles": "[OH][GeH2:1][SnH3:2]", "etchant_smiles": "[OH-:3]", "numbered_atoms": "1 is the centre, 2 leaves it, and 3 or an atom like it attacks. Protons on N, O, S and halogens are free to move, so the names are of the starting forms.", "total_charge": -1, "method": {"search": "A learned potential (OrbMol-v2), with a correction for the solvent that we fitted to DFT, searched at random for the complexes, intermediates and saddles, with protons passing directly or by way of the other molecules. It kept only paths on which the named etchant breaks the named bond, though a water may bind the centre too, and which leave the cluster's other bonds whole. So an attack by another of the molecules, on another bond or on a capping group may be faster. Most of that search ran on a quicker network that we taught to copy the potential, which then refined the lowest. All structures are closed shells, so no path by way of radicals, or of the solid's own electrons and holes, was searched.", "structures_and_vibrations": "B3LYP-D4 in PySCF, in a C-PCM continuum of water with SMD's radii (but at least 2 Å for metals), then converged the lowest candidates, followed each saddle downhill to both its ends by relaxations in short steps, and gave the vibrations, by differences of its forces. Its basis is def2-SVP on H to F, and def2-TZVP on heavier atoms without the main groups' f functions, with diffuse functions on N, chalcogens and halogens. Every structure, vibration and energy here is from DFT or beyond. ", "energies": "Final energies are single points by PySCF, in the def2-TZVPD basis with density fitting, in SMD's continuum of water at 25 °C, with SMD18's radii for Br and I and at least 2 Å for each metal. Elements past Kr have def2's scalar-relativistic core potentials, and there is no other relativity, no spin–orbit coupling and no counterpoise correction. The second continuum is C-PCM, with 1.2 times the van der Waals radii (1.32 Å for H, and at least 2.4 Å for metals) and no surface tensions. The values in a vacuum are on the same structures. There most ions with two or more negative charges don't bind their last electrons, which only the basis holds in. CCSD(T) is a composite estimate of its basis limit in a vacuum, with ωB97M-V's solvation energy added: Hartree–Fock in quadruple zeta, MP2's correlation extrapolated from triple and quadruple zeta (both by PySCF), and Psi4's DLPNO-CCSD(T) less its local MP2 in triple zeta, with its normal cut-offs, but for a tight one on pairs and looser ones on triples. The bases are jun-cc-pV(n+d)Z for H, B to F and Al to Cl, cc-pwCVnZ for the d block, and aug-cc-pwCVnZ less its highest diffuse shell for the heavier p block, with core potentials from Cu on. The d block's outer cores and the heavier p block's d shells are correlated, and other cores are frozen. On 14 small reactions of ours, the local approximation was 0.014 eV (0.6% of their mean size) from canonical CCSD(T) on average, and at most 0.04 eV (3%), and bound every complex a little too weakly.", "charges_and_bond_orders": "Charges, Wiberg's bond orders (both in intrinsic atomic orbitals) and frontier levels are ωB97M-V's in SMD. Atoms are numbered by their lines in that point's own structure, and angles are in degrees.", "free_energies": "A free energy adds to each method's energy the zero-point and thermal terms of a rigid rotor and harmonic oscillator, with Grimme's free-rotor entropy for soft modes, at 1 mol/L. Each state is the lowest arrangement that was found for it, with no symmetry number or entropy of conformers, so values are for one bond. Changes of conformer and of hydrogen bonds, the moves of protons away from an intermediate's centre or within the reactants' and products' complexes, and a metal's uptake of water are all taken to be fast.", "barriers_and_rates": "The barrier is the largest rise in free energy along the path, from the separate reactants, their complex, or any intermediate that is reached before that rise's top. B3LYP-D4, with estimated thermal terms, judges which minima off the path are so reached. But where such a minimum seemed deep enough to raise the barrier, and its way in lay within about 30 kJ/mol of that top, ωB97M-V at 25 °C settles it for all methods. Every method's barrier is along the path that is lowest by ωB97M-V, which needn't be its own lowest. Rates are Eyring's, with no tunnelling or recrossing. The continuum is that of pure water at 25 °C at every temperature, which is a rough stand-in for a hot or concentrated bath, and its own entropy is counted in the energy. Bringing molecules together costs a gas's entropy here, so a barrier from the separate reactants probably grows too fast with temperature, by roughly 15 kJ/mol in 100 K, and these rates give no reliable activation energy."}, "known_errors": "These calculations missed their check against measurements, in every method. On 31 measured rates of molecules in water, ωB97M-V's barriers are 13 kJ/mol (17%) off on average, which is over a hundredfold in rate. It orders 49 of 53 clearly different pairs of molecules' rates rightly, but its differences are about as far off as the measured ones are large. Against 19 etch rates of Si, Ge and their compounds, each taken as one site's barrier, it's 27 kJ/mol (30%) off, and orders only 16 of 21 clear pairs rightly, so it doesn't predict selectivities. Its 22 activation energies are 30 kJ/mol (51%) too low on average. No molecule tested an oxidation, fluoride's attack on Si, or any bond of Si or Ge but Si–O, and nothing tested HfO₂, ZrO₂, a low-k film or any III–V compound but AlN. Water's own path also runs in such a bath, so a barrier above water's doesn't mean that this etchant slows the step. In our own tests, three new searches in place of the one, with an earlier and less thorough way of following them up, moved 102 barriers by 4 kJ/mol (6%) on average, 13 of them by over 10, and by at most 26. Converging and vibrating the structures again in a triple-zeta basis on every atom moved 21 smaller cases' barriers by 1.2 kJ/mol (1.4%) on average, and by at most 4. The forces leave out the grid's response. Adding it, on a finer grid, moved 34 structures' free energies by 0.3 kJ/mol on average (0.4% of a typical barrier), and by at most 3.", "separate_reactants": {"about": "The zero of every level is the cluster alone at 1 mol/L, and the etchant together with its waters at 1 mol/L, each in the continuum.", "cluster": {"centre": "Ge2", "centre's_charge": 0.6, "centre's_neighbours": [{"atoms": "Ge2–Sn3", "group": "SnH₃, which leaves", "length_ang": 2.619, "bond_order": 0.94, "charge": 0.57}, {"atoms": "Ge2–O1", "group": "OH", "length_ang": 1.839, "bond_order": 0.73, "charge": -0.9, "hydrogen_bonds_accepted": 0, "angle_from_the_leaving_atom": 110}, {"atoms": "Ge2–H5", "group": "H", "length_ang": 1.547, "bond_order": 0.93, "charge": -0.11, "angle_from_the_leaving_atom": 113}, {"atoms": "Ge2–H6", "group": "H", "length_ang": 1.54, "bond_order": 0.95, "charge": -0.1, "angle_from_the_leaving_atom": 115}], "highest_filled_eV": -9.3, "lowest_empty_eV": 0.994}, "etchant_with_its_waters": {"molecules": "OH⁻ + 3 H₂O", "highest_filled_eV": -9.85}}, "mechanism": "direct: no adduct of the new group was found to lie on the path", "lowest_path_found": [{"point": "the reactants' complex", "molecules": "GeSnH₅O⁻ + 4 H₂O", "free_energy_at_25_C_kJ_per_mol": {"ωB97M-V": 16.8, "PBE0-D3(BJ)": 11.8, "r²SCAN-D4": 8.3, "LC-ωPBE-D3(BJ)": 18.6, "ωB97M-V in C-PCM": 12.6}, "energy_without_thermal_terms_by_ωB97M-V_kJ_per_mol": -47.2, "centre": "Ge2", "centre's_charge": 0.59, "centre's_neighbours": [{"atoms": "Ge2–Sn3", "group": "SnH₃, which leaves", "length_ang": 2.628, "bond_order": 0.93, "charge": 0.49}, {"atoms": "Ge2–O1", "group": "O", "length_ang": 1.778, "bond_order": 0.88, "charge": -0.97, "hydrogen_bonds_accepted": 3, "angle_from_the_leaving_atom": 110}, {"atoms": "Ge2–H9", "group": "H", "length_ang": 1.554, "bond_order": 0.92, "charge": -0.13, "angle_from_the_leaving_atom": 110}, {"atoms": "Ge2–H10", "group": "H", "length_ang": 1.555, "bond_order": 0.91, "charge": -0.13, "angle_from_the_leaving_atom": 110}]}, {"point": "saddle 1", "what": "Between the two ends of its descents, Ge2–O6 forms, Ge2–Sn3 breaks and H17 moves from O6 to O5.", "unstable_mode_per_cm": "154i", "that_mode_mostly_changes": ["Ge2–O6"], "free_energy_at_25_C_kJ_per_mol": {"ωB97M-V": 77.1, "PBE0-D3(BJ)": 76.8, "r²SCAN-D4": 70.3, "LC-ωPBE-D3(BJ)": 86.0, "ωB97M-V in C-PCM": 72.7}, "energy_without_thermal_terms_by_ωB97M-V_kJ_per_mol": 11.3, "centre": "Ge2", "centre's_charge": 0.7, "centre's_neighbours": [{"atoms": "Ge2–Sn3", "group": "SnH₃, which leaves", "length_ang": 2.687, "bond_order": 0.86, "charge": 0.39}, {"atoms": "Ge2–O1", "group": "OH", "length_ang": 1.827, "bond_order": 0.74, "charge": -0.91, "hydrogen_bonds_accepted": 0, "angle_from_the_leaving_atom": 99}, {"atoms": "Ge2–O6", "group": "OH", "length_ang": 2.457, "bond_order": 0.18, "charge": -1.01, "hydrogen_bonds_accepted": 1, "angle_from_the_leaving_atom": 178}, {"atoms": "Ge2–H9", "group": "H", "length_ang": 1.534, "bond_order": 0.93, "charge": -0.1, "angle_from_the_leaving_atom": 103}, {"atoms": "Ge2–H10", "group": "H", "length_ang": 1.538, "bond_order": 0.9, "charge": -0.12, "angle_from_the_leaving_atom": 102}], "other_changing_bonds": [{"atoms": "O5–H17", "length_ang": 1.061, "bond_order": 0.6}, {"atoms": "O6–H17", "length_ang": 1.454, "bond_order": 0.26}]}, {"point": "intermediate 1", "what": "an intermediate with the bond broken and a new group on the centre", "molecules": "GeH₄O₂ + SnH₃⁻ + 3 H₂O", "free_energy_at_25_C_kJ_per_mol": {"ωB97M-V": 22.3, "PBE0-D3(BJ)": 23.2, "r²SCAN-D4": 16.9, "LC-ωPBE-D3(BJ)": 42.7, "ωB97M-V in C-PCM": 9.3}, "energy_without_thermal_terms_by_ωB97M-V_kJ_per_mol": -49.7, "centre": "Ge2", "centre's_charge": 1.17, "centre's_neighbours": [{"atoms": "Ge2–Sn3", "group": "SnH₃, which leaves", "length_ang": 4.312, "bond_order": 0, "charge": -0.18}, {"atoms": "Ge2–O1", "group": "OH", "length_ang": 1.807, "bond_order": 0.76, "charge": -0.89, "hydrogen_bonds_accepted": 0, "angle_from_the_leaving_atom": 56}, {"atoms": "Ge2–O4", "group": "OH", "length_ang": 1.81, "bond_order": 0.74, "charge": -0.87, "hydrogen_bonds_accepted": 1, "angle_from_the_leaving_atom": 86}, {"atoms": "Ge2–H9", "group": "H", "length_ang": 1.527, "bond_order": 0.93, "charge": -0.1, "angle_from_the_leaving_atom": 160}, {"atoms": "Ge2–H10", "group": "H", "length_ang": 1.533, "bond_order": 0.91, "charge": -0.12, "angle_from_the_leaving_atom": 71}]}, {"point": "saddle 2", "what": "Between the two ends of its descents, H17 moves from O4 to Sn3.", "unstable_mode_per_cm": "1004i", "that_mode_mostly_changes": ["O4–H17", "Sn3–H17"], "free_energy_at_25_C_kJ_per_mol": {"ωB97M-V": 76.0, "PBE0-D3(BJ)": 73.3, "r²SCAN-D4": 58.6, "LC-ωPBE-D3(BJ)": 82.6, "ωB97M-V in C-PCM": 62.1}, "energy_without_thermal_terms_by_ωB97M-V_kJ_per_mol": 27.0, "centre": "Ge2", "centre's_charge": 1.13, "centre's_neighbours": [{"atoms": "Ge2–Sn3", "group": "SnH₄, which leaves", "length_ang": 4.181, "bond_order": 0, "charge": 0.26}, {"atoms": "Ge2–O1", "group": "OH", "length_ang": 1.821, "bond_order": 0.73, "charge": -0.93, "hydrogen_bonds_accepted": 0, "angle_from_the_leaving_atom": 104}, {"atoms": "Ge2–O4", "group": "O", "length_ang": 1.772, "bond_order": 0.86, "charge": -0.94, "hydrogen_bonds_accepted": 3, "angle_from_the_leaving_atom": 49}, {"atoms": "Ge2–H9", "group": "H", "length_ang": 1.537, "bond_order": 0.91, "charge": -0.12, "angle_from_the_leaving_atom": 150}, {"atoms": "Ge2–H10", "group": "H", "length_ang": 1.544, "bond_order": 0.88, "charge": -0.15, "angle_from_the_leaving_atom": 65}], "other_changing_bonds": [{"atoms": "Sn3–H17", "length_ang": 1.867, "bond_order": 0.72}, {"atoms": "O4–H17", "length_ang": 1.434, "bond_order": 0.24}]}, {"point": "the products' complex", "molecules": "GeH₃O₂⁻ + SnH₄ + 3 H₂O", "free_energy_at_25_C_kJ_per_mol": {"ωB97M-V": 17.0, "PBE0-D3(BJ)": 27.9, "r²SCAN-D4": 17.6, "LC-ωPBE-D3(BJ)": 18.2, "ωB97M-V in C-PCM": 23.1}, "energy_without_thermal_terms_by_ωB97M-V_kJ_per_mol": -32.0, "centre": "Ge2", "centre's_charge": 1.14, "centre's_neighbours": [{"atoms": "Ge2–Sn3", "group": "SnH₄, which leaves", "length_ang": 4.469, "bond_order": 0, "charge": 0.64}, {"atoms": "Ge2–O1", "group": "OH", "length_ang": 1.834, "bond_order": 0.7, "charge": -0.91, "hydrogen_bonds_accepted": 0}, {"atoms": "Ge2–O7", "group": "O", "length_ang": 1.753, "bond_order": 0.92, "charge": -0.98, "hydrogen_bonds_accepted": 3}, {"atoms": "Ge2–H9", "group": "H", "length_ang": 1.545, "bond_order": 0.88, "charge": -0.15}, {"atoms": "Ge2–H10", "group": "H", "length_ang": 1.542, "bond_order": 0.9, "charge": -0.14}]}], "barrier": {"at_25_C_kJ_per_mol": {"ωB97M-V": 77.1, "PBE0-D3(BJ)": 76.8, "r²SCAN-D4": 70.3, "LC-ωPBE-D3(BJ)": 86.0, "ωB97M-V in C-PCM": 72.7}, "range_over_the_methods_kJ_per_mol": 15.7, "that_range_as_percent_of_ωB97M-V's_barrier": 20, "by_ωB97M-V_it_runs": "from the separate reactants to saddle 1", "its_parts_by_ωB97M-V_kJ_per_mol": {"energy_in_a_vacuum": -40.3, "the_continuum": 51.5, "zero_point_energy": 9.8, "thermal_enthalpy": -2.7, "minus_T_times_entropy": 58.7}, "the_same_rise_by_the_structures'_B3LYP-D4_kJ_per_mol": 82.7}, "rates": [{"celsius": 25, "barrier_by_ωB97M-V_kJ_per_mol": 77.1, "log10_of_the_rate_per_second_with_1_mol_per_L_of_etchant": {"ωB97M-V": -0.7, "PBE0-D3(BJ)": -0.7, "r²SCAN-D4": 0.5, "LC-ωPBE-D3(BJ)": -2.3, "ωB97M-V in C-PCM": 0.1}, "log10_of_the_dilute_rate_constant_from_the_separate_reactants_by_ωB97M-V_L_per_mol_s": -0.7}, {"celsius": 80, "barrier_by_ωB97M-V_kJ_per_mol": 87.8, "log10_of_the_rate_per_second_with_1_mol_per_L_of_etchant": {"ωB97M-V": -0.1, "PBE0-D3(BJ)": -0.1, "r²SCAN-D4": 0.9, "LC-ωPBE-D3(BJ)": -1.4, "ωB97M-V in C-PCM": 0.5}}], "net_reaction": {"about": "That bond's reaction with the neutral reagent, between separate molecules in the continuum with no explicit water, each at 1 mol/L but for water, which is pure. Against eight measured equilibria, ωB97M-V's net reactions are 28 kJ/mol (109%) too favourable for the four in which HF replaces a borate's OH, and 6 (47%) off on average for the rest.", "smiles": "O + [OH][GeH2][SnH3] >> [OH][GeH2][OH] + [SnH4]", "free_energy_at_25_C_kJ_per_mol": {"ωB97M-V": -8.8, "PBE0-D3(BJ)": 3.4, "r²SCAN-D4": -7.0, "LC-ωPBE-D3(BJ)": -6.7, "CCSD(T)": -2.1, "ωB97M-V in C-PCM": -11.2}, "energy_without_thermal_terms_by_ωB97M-V_kJ_per_mol": 8.8}, "other_saddles_or_held_points": {"about": "These are the structures' own B3LYP-D4 energies, with no thermal terms, above the reactants' complex. None is on the paths above.", "list": [{"between": ["the reactants' complex", "an adduct"], "is_a_saddle": true, "energy_kJ_per_mol": 34.9, "changing_bonds_ang": ["Ge–O 2.42", "O–H 1.19", "O–H 1.24"]}, {"between": ["intermediate 1", "an adduct"], "is_a_saddle": true, "energy_kJ_per_mol": 68.2, "changing_bonds_ang": ["Ge–Sn 3.04"]}, {"between": ["intermediate 1", "an intermediate with the bond broken and a new group on the centre"], "is_a_saddle": true, "energy_kJ_per_mol": 81.4, "changing_bonds_ang": ["O–H 1.23", "O–H 1.54", "O–H 1.20", "O–H 1.02", "O–H 1.03", "O–H 1.56"]}, {"between": ["intermediate 1", "an intermediate with the bond broken and a new group on the centre"], "is_a_saddle": true, "energy_kJ_per_mol": 81.7, "changing_bonds_ang": ["O–H 1.38", "O–H 1.10", "O–H 1.33", "O–H 1.12"]}, {"between": ["the products' complex", "an intermediate with the bond broken and a new group on the centre"], "is_a_saddle": true, "energy_kJ_per_mol": 104.1, "changing_bonds_ang": ["O–H 1.30", "Sn–H 1.95"]}]}, "starts_in_the_search": 8610, "series": ["MH₂(OH)–M′H₃, in which what changes is the elements M and M′", "GeH₂(OH)–SnH₃ with each etchant"], "structures_ang": {"the separate cluster": ["O -2.188 -0.369 0.430", "Ge -0.466 -1.012 0.365", "Sn 1.177 0.925 -0.275", "H -2.415 0.097 -0.390", "H -0.464 -2.180 -0.650", "H -0.284 -1.564 1.792", "H 0.650 1.684 -1.721", "H 2.761 0.315 -0.523", "H 1.230 2.103 0.971"], "the reactants' complex": ["O -1.243 -0.205 -0.225", "Ge -0.713 -1.154 1.182", "Sn 1.663 -0.362 1.975", "O -3.758 0.456 -0.375", "O 0.102 1.990 -0.507", "O 0.011 -1.030 -2.425", "O 2.182 0.809 -1.827", "H -4.220 -0.318 -0.729", "H -1.738 -0.989 2.339", "H -0.668 -2.662 0.808", "H 2.880 -0.644 0.786", "H 2.188 -1.169 3.406", "H 1.699 1.326 2.318", "H -2.786 0.170 -0.310", "H 0.384 2.262 0.379", "H -0.451 1.142 -0.359", "H -0.500 -0.755 -1.605", "H 0.821 -0.486 -2.367", "H 2.670 0.326 -1.141", "H 1.476 1.293 -1.324"], "saddle 1": ["O 0.591 -0.791 -1.272", "Ge 0.783 -1.202 0.498", "Sn 2.865 0.393 1.080", "O 0.417 2.016 -1.404", "O -2.846 -0.773 -0.448", "O -1.149 -2.597 -0.100", "O -1.871 1.679 0.042", "H 0.629 0.185 -1.387", "H 1.365 -2.605 0.708", "H -0.292 -0.683 1.469", "H 3.334 0.410 2.753", "H 4.346 0.030 0.250", "H 2.618 2.078 0.723", "H 1.094 2.306 -0.771", "H -2.240 0.770 -0.156", "H -3.126 -0.853 -1.371", "H -2.143 -1.555 -0.299", "H -1.367 -3.068 0.717", "H -0.418 1.963 -0.873", "H -2.589 2.296 -0.162"], "intermediate 1": ["O 2.340 -0.475 1.137", "Ge 2.079 -1.611 -0.243", "Sn 0.681 2.466 -0.140", "O 0.327 -2.064 -0.257", "O -1.059 -1.303 1.989", "O -1.220 -0.419 -1.793", "O -2.584 0.443 0.468", "H 1.987 0.418 0.920", "H 2.851 -2.873 0.139", "H 2.419 -0.927 -1.572", "H 0.194 1.960 -1.808", "H -1.047 2.725 0.330", "H 0.848 4.182 -0.656", "H -0.508 -1.625 1.232", "H -0.436 -0.821 2.554", "H -2.073 -0.133 1.088", "H -0.198 -1.488 -0.873", "H -0.677 0.378 -1.958", "H -2.117 1.303 0.495", "H -1.807 -0.135 -1.050"], "saddle 2": ["O -2.054 -0.564 -1.669", "Ge -0.477 0.267 -2.038", "Sn 0.636 2.009 1.596", "O 0.732 -0.214 -0.835", "O -0.139 -1.904 1.013", "O -2.451 -0.430 1.133", "O 2.917 -1.509 -1.611", "H -2.286 -0.457 -0.718", "H -0.117 -0.237 -3.445", "H -0.712 1.791 -1.959", "H 1.087 3.677 1.343", "H -1.003 2.205 2.184", "H 1.470 1.670 3.092", "H -2.192 0.452 1.447", "H 0.226 -1.300 0.297", "H 0.467 -1.801 1.762", "H 0.784 0.783 0.196", "H -1.626 -0.971 1.218", "H 2.656 -2.439 -1.672", "H 2.082 -1.028 -1.335"], "the products' complex": ["O -1.797 -0.454 1.661", "Ge -1.786 0.819 0.340", "Sn 0.465 -2.878 -0.772", "O 0.753 0.826 -2.408", "O 1.784 0.163 1.422", "O 0.547 3.724 0.797", "O -0.136 1.312 0.015", "H -1.270 -1.227 1.401", "H -2.441 0.188 -0.909", "H -2.633 1.939 0.977", "H 2.075 -2.452 -1.160", "H -0.624 -1.950 -1.709", "H 0.217 -4.545 -1.082", "H 0.188 -2.575 0.893", "H 1.568 -0.781 1.442", "H 1.033 0.576 0.895", "H 0.821 3.629 1.720", "H 0.270 2.794 0.514", "H 0.568 -0.112 -2.558", "H 0.398 1.003 -1.479"]}, "run_times": ["search by a learned potential (OrbMol-v2) plus a model of solvation, 2 runs (11 to 20 atoms): 298 to 1,147 s each on 16 vCPUs (AMD EPYC).", "convergence of saddles, with the descents to their ends, by B3LYP-D4 in C-PCM water, in PySCF, 10 runs (20 atoms): 89 to 878 s each on 8 vCPUs (AMD EPYC, Intel Xeon).", "relaxation of the lowest candidates by B3LYP-D4 in C-PCM water, in PySCF, 3 runs (20 atoms): 280 to 409 s each on 8 vCPUs (AMD EPYC, Intel Xeon).", "vibrations by B3LYP-D4 in C-PCM water, in PySCF, 5 runs (20 atoms): 318 to 459 s each on 16 vCPUs (AMD EPYC, Intel Xeon).", "def2-TZVPD single points in PySCF, in four functionals in SMD water, and in ωB97M-V also in C-PCM and a vacuum, 12 runs (3 to 20 atoms): 18 to 505 s each on 4 vCPUs (AMD EPYC, Intel Xeon).", "search by a learned potential (OrbMol-v2) plus a model of solvation, 4 runs (3 to 9 atoms): 10 to 135 s each on 4 vCPUs (AMD EPYC).", "relaxation of the lowest candidates by B3LYP-D4 in C-PCM water, in PySCF, 5 runs (3 to 11 atoms): 13 to 111 s each on 4 vCPUs (AMD EPYC).", "vibrations by B3LYP-D4 in C-PCM water, in PySCF, 5 runs (3 to 11 atoms): 7 to 118 s each on 4 vCPUs (AMD EPYC)."]}